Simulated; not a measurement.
{"formula": "HfBe5", "space_group": "P6/mmm", "property": "Seebeck coefficient against doping and temperature", "of": {"carriers": "electrons"}, "method": {"name": "Boltzmann equation at a constant relaxation time, on HSE06's bands with spin–orbit coupling, as our own script fitted them to its levels and r²SCAN's", "program": "The DFT code and BoltzTraP2 26.3.1", "known_error": "In our tests on five undoped semimetals at 300 K, it had the wrong sign in two, and missed the measured coefficients by 8 to 79 μV/K, while it gave another, Fe₂VAl, a false gap of about 1 eV. In later tests with the DFT code on ScAs and WSi₂, whose bands overlap by over 1 eV, it had the right signs, and missed their small coefficients by up to 7 μV/K. Our only test on a doped crystal whose bands overlap by over 0.1 eV in r²SCAN was Cu₃SbSe₄, which is really a semiconductor, and there it missed measured coefficients by up to 370 μV/K."}, "notes": ["Each mass is that of one parabolic band with as many electrons and the same conductivity or Seebeck coefficient. Those are of the electrons alone, and count the undoped crystal's own among them.", "The values without an axis are for grains of all orientations side by side.", "While one sign of carrier conducts, the coefficient depends on how the relaxation time changes with energy, and not on its length. The second set of values has scattering in proportion to the density of states, which in doped crystals missed measurements by more, nearly always falling short, and sometimes had the wrong sign. Among undoped semimetals it had the measured sign in CoSi, NbP, NbAs, TaAs and ScAs, but on r²SCAN's bands not in Fe₂VAl.", "Doping only moves the Fermi level in the static crystal's bands, which is crude at 10²¹ per cm³. Phonon drag and polarons are left out, and whether the crystal can be so doped or so heated isn't calculated."], "caution": "Some of these results are doubtful; see the notes after them.", "values": {"net_doping_per_cm3": [1e+18, 1e+19, 1e+20, 1e+21], "seebeck_coefficient_microvolt_per_K": {"300 K": [10, 10, 9, 9], "600 K": [16, 16, 16, 13], "900 K": [19, 19, 18, 14]}, "seebeck_coefficient_with_scattering_by_density_of_states_microvolt_per_K": {"300 K": [-7, -8, -9, -21], "600 K": [-7, -7, -9, -20], "900 K": [-6, -6, -7, -16]}, "seebeck_coefficient_by_axis_microvolt_per_K": {"a": {"300 K": [10, 10, 10, 10], "600 K": [16, 16, 16, 14], "900 K": [18, 18, 18, 15]}, "c": {"300 K": [9, 9, 9, 6], "600 K": [16, 16, 15, 12], "900 K": [19, 19, 19, 13]}}, "conductivity_over_relaxation_time_1e18_per_ohm_m_s": {"300 K": [320, 320, 320, 300], "600 K": [320, 320, 320, 310], "900 K": [330, 330, 320, 310]}, "conductivity_over_relaxation_time_by_axis_1e18_per_ohm_m_s": {"a": {"300 K": [330, 330, 320, 310], "600 K": [330, 320, 320, 310], "900 K": [330, 330, 330, 310]}, "c": {"300 K": [310, 310, 310, 300], "600 K": [320, 320, 310, 300], "900 K": [320, 320, 320, 310]}}, "undoped_seebeck_coefficient_microvolt_per_K": {"300 K": 10, "600 K": 16, "900 K": 19}, "undoped_seebeck_coefficient_with_scattering_by_density_of_states_microvolt_per_K": {"300 K": -7, "600 K": -7, "900 K": -6}, "undoped_seebeck_coefficient_by_axis_microvolt_per_K": {"a": {"300 K": 10, "600 K": 16, "900 K": 18}, "c": {"300 K": 9, "600 K": 16, "900 K": 19}}, "undoped_conductivity_over_relaxation_time_1e18_per_ohm_m_s": {"300 K": 320, "600 K": 320, "900 K": 330}, "undoped_conductivity_over_relaxation_time_by_axis_1e18_per_ohm_m_s": {"a": {"300 K": 330, "600 K": 330, "900 K": 330}, "c": {"300 K": 310, "600 K": 320, "900 K": 320}}, "undoped_carriers_of_each_sign_per_cm3": {"300 K": 2.1e+21, "600 K": 2.1e+21, "900 K": 2.3e+21}, "fermi_level_above_the_conduction_band_bottom_eV": {"300 K": [1.0, 1.0, 1.0, 1.04], "600 K": [1.0, 1.0, 1.0, 1.05], "900 K": [1.01, 1.01, 1.01, 1.06]}, "conductivity_mass_in_electron_masses": {"300 K": [0.42, 0.42, 0.42, 0.43], "600 K": [0.42, 0.42, 0.42, 0.44], "900 K": [0.43, 0.43, 0.43, 0.44]}, "seebeck_mass_in_electron_masses": {"300 K": [0.9, 0.9, 0.91, 0.98], "600 K": [0.94, 0.94, 0.95, 1.0], "900 K": [0.99, 0.99, 0.99, 1.1]}, "overlap_of_these_bands_eV": 1.6}, "structure": {"cell": {"a": 4.52, "c": 3.432}, "sites": [["Hf", "1a", 0, 0, 0], ["Be", "2c", "1/3", "2/3", 0], ["Be", "3g", 0.5, 0, 0.5]], "relaxed_in": "r²SCAN", "starting_structure": "a calculated one from the Materials Project"}, "ground_state": {"method": "r²SCAN", "program": "dft", "energy_above_hull_meV_per_atom": 0, "magnetic_order": "none"}, "notes_on_the_results": {"notes": ["The bands are r²SCAN's, corrected by a fit to HSE06's own levels at 88 k-points. Near the edges the fit misses a point that is left out of it by about 10 meV, on average.", "The bands have an overlap of 1.60 eV, against an overlap of 1.36 eV in r²SCAN with spin–orbit coupling. A narrow gap or an overlap can change much with the method, and these results with it.", "Within 0.3 eV of their bottom, the conduction bands have minima at Γ (one valley).", "BoltzTraP2 interpolated the bands from 763 k-points that symmetry leaves distinct, and misses further points in and around the overlap by about 6 meV.", "If the real crystal has a gap, even HSE06 may leave it too narrow or closed, since the structure was relaxed without one, which can move the bonds that set it.", "The undoped crystal's own electrons and holes change the coefficient by 10 μV/K or more up to 10²¹ per cm³ at 300 K, up to 10²¹ at 600 K and up to 10²¹ at 900 K, and the second set's often at heavier doping and lower temperature too. Those values, of which some even have their sign reversed, hang on the overlap, and on giving electrons and holes the same relaxation time.", "The undoped values hang on the overlap, and the coefficient above all on the assumption that electrons and holes have the same relaxation time. At 300, 600 and 900 K the two sets disagree even in its sign, so the bands alone don't settle it.", "No doping that was calculated gives the coefficient the carriers' own sign, so they have no power factor."]}, "run_times": {"this_property": ["r²SCAN+SOC single point with band energies, 7 runs (6 atoms, 972 k-points): from 6 s (bands at 60 k-points) to 11 s (bands at 20 k-points) on 16 vCPUs (AMD EPYC), summing to 63 s.", "r²SCAN+SOC single point with band energies (6 atoms, 972 k-points, bands at 10 k-points): 13 s on 4 vCPUs (AMD EPYC).", "Gaussian-process model of a hybrid's correction to the bands, 4 runs: 2 s each on 4 vCPUs (AMD EPYC), summing to 8 s.", "HSE06+SOC single point with band energies, 3 runs (6 atoms, 150 k-points, light settings): from 35 s (bands at 28 k-points) to 37 s (bands at 20 k-points) on 16 vCPUs (AMD EPYC), summing to 1.8 min.", "BoltzTraP2, band interpolation and Boltzmann transport (6 atoms, 7 bands, 763 irreducible k-points): 83 s on 4 vCPUs (AMD EPYC).", "BoltzTraP2, band interpolation and search for valleys (6 atoms, 7 bands, 763 irreducible k-points): 65 s on 4 vCPUs (AMD EPYC).", "Together these used 57 vCPU-minutes."]}}